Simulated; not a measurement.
{"formula": "Sc3RhSi3", "space_group": "Pnma", "property": "electric field gradients and quadrupole couplings", "method": {"name": "r²SCAN", "program": "dft", "known_error": "In our tests on 74 crystals, none a known magnet or with a U, 83 quadrupole couplings lay typically 10% from the measured ones, but small ones can be far off, and in four salts with nearly degenerate d orbitals Fe's Mössbauer splittings were mostly 1.6 to 3 times too large."}, "notes": ["The gradients are for atoms at rest. Vzz is the tensor's principal value of largest size. A coupling is the size of eQVzz/h, for the isotope's tabulated quadrupole moment Q (Stone, IAEA, INDC(NDS)-0833, 2021). A site's number counts its element's sites in the structure's order.", "The gradients are those of the magnetic state, whose order, uneven filling of the orbitals or slight distortion can give a site a gradient or an asymmetry that the structure's symmetry forbids. Where it makes a site's atoms differ, the largest is given. An NQR line leaves out the hyperfine field of that order, which would split it."], "caution": "Some of these results are doubtful; see the notes after them.", "structure": {"cell": {"a": 11.679, "b": 4.016, "c": 10.194}, "sites": [["Sc", "4c", 0.0206, 0.25, 0.1227], ["Sc", "4c", 0.1017, 0.25, 0.42], ["Sc", "4c", 0.2996, 0.25, 0.1581], ["Rh", "4c", 0.1784, 0.25, 0.8887], ["Si", "4c", 0.0446, 0.25, 0.6946], ["Si", "4c", 0.3228, 0.25, 0.5138], ["Si", "4c", 0.3419, 0.25, 0.7494]], "relaxed_in": "r²SCAN", "starting_structure": "a calculated one from the Materials Project"}, "values": {"sites": {"Sc1": {"Vzz_1e21_V_per_m2": -1.26, "asymmetry": 0.63, "Vzz_axis": "towards a neighbouring Si", "isotope": "45Sc", "quadrupole_coupling_size_MHz": 6.68, "highest_NQR_line_MHz": 1.37}, "Sc2": {"Vzz_1e21_V_per_m2": -1.83, "asymmetry": 0.95, "Vzz_axis": "at 65° to its shortest bond (to Si)", "isotope": "45Sc", "quadrupole_coupling_size_MHz": 9.76, "highest_NQR_line_MHz": 1.89}, "Sc3": {"Vzz_1e21_V_per_m2": 1.2, "asymmetry": 0.14, "Vzz_axis": "at 77° to its shortest bond (to Si)", "isotope": "45Sc", "quadrupole_coupling_size_MHz": 6.41, "highest_NQR_line_MHz": 1.37}, "Rh": {"Vzz_1e21_V_per_m2": -1.26, "asymmetry": 1.0}, "Si1": {"Vzz_1e21_V_per_m2": 2.65, "asymmetry": 0.45}, "Si2": {"Vzz_1e21_V_per_m2": 2.53, "asymmetry": 0.23}, "Si3": {"Vzz_1e21_V_per_m2": 2.69, "asymmetry": 0.8}}}, "ground_state": {"method": "r²SCAN", "program": "dft", "energy_above_hull_meV_per_atom": 0, "magnetic_order": "ferromagnetic", "kind_of_order_is_decided_in_this_method": false}, "notes_on_the_results": {"notes": ["At Rh, Si1, Si2 and Si3, a coarser mesh of k-points may change the gradient by up to a quarter, or by 0.04 × 10²¹ V/m² where it is small.", "Where the asymmetry is near 1, Vzz's sign and axis say little.", "The remaining notes are on the crystal's structure and ground state.", "Learned potentials relaxed some other structures of this formula and put them higher, and DFT didn't calculate them, so one may still be lower.", "The magnetic order is undecided, since the lowest states are too close to rank with confidence. DFT often gives a metal weak moments that the real one lacks, so this one's may not be real."]}, "run_times": {"this_property": ["r²SCAN single point with electric field gradients, 2 runs (28 atoms, spin-polarised): 53 s (108 k-points) and 98 s (216 k-points) on 16 vCPUs (AMD EPYC)."]}}